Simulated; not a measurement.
{"formula": "Sr3Ga2Ge4", "space_group": "C2/m", "property": "optical response and colour of a metal", "method": {"name": "r²SCAN", "program": "dft", "known_error": "In our tests on 21 metals, its reflectance near 633 nm missed the measured one by 4 percentage points in the median, but by 19 to 28 in copper, TiN and AuAl₂, and in an earlier test by 38 in VN."}, "notes": ["The spectrum is that of independent particles, without local fields or spin–orbit coupling. The free electrons' damping isn't calculated, but taken as 0.1 eV. The transitions between bands are smeared by 0.1 eV, and their lifetimes, which would smooth peaks and dips, are left out.", "A reflectance is a flat surface's at normal incidence, and the colour is that of its mirror reflection in daylight. They and ε are means over polarisations. The film is free-standing and has that mean ε, and the sunlight is AM1.5G. The sphere is far smaller than the wavelength, and a value for a range is a mean over photon energy.", "The lowest plasmon is taken as the first energy at which ε₁ rises through zero with an ε₂ under 2, or under 5 if that zero is sharp. The strongest peak of energy loss can lie far higher. Over 8 eV ε₁ often grazes zero, so the plasmon can be many eV wide, and another zero could have counted. Its energy hasn't been tested against measurement."], "caution": "The crystal's structure or ground state is in some doubt; see the notes after the results.", "values": {"unscreened_plasma_energy_of_free_electrons_eV": 3.2, "least_unscreened_plasma_energy_over_polarisations_eV": 2.61, "polarisation_of_plasmon_and_onset": "in the direction in which the crystal conducts best", "lowest_plasmon_eV": 13.27, "interband_onset_eV": null, "reflectance_percent": {"450 nm": 43, "550 nm": 40, "633 nm": 37, "650 nm": 36}, "permittivity_at_633_nm": {"ε1": 11, "ε2": 10}, "interband_ε2": {"0.5 eV": 26, "0.75 eV": 13, "1 eV": 8.3, "1.25 eV": 7.3, "1.5 eV": 7.9, "2 eV": 11, "3 eV": 17, "5 eV": 7.7}, "colour_CIELAB": {"L*": 69, "a*": -2, "b*": -4, "C*": 4}, "sunlight_absorbed_by_an_opaque_piece_percent": 58, "daylight_through_a_10_nm_film_percent": 32, "width_of_hyperbolic_range_eV": 0.0, "absorption_of_a_small_sphere_in_water_um2_per_um3": {"400 to 700 nm": 9.7, "700 to 1350 nm": 9.2}, "mean_interband_ε2_from_800_to_2500_nm": 11}, "structure": {"cell": {"a": 12.271, "b": 4.199, "c": 8.788, "beta": 92.03}, "sites": [["Sr", "2a", 0, 0, 0], ["Sr", "4i", 0.3348, 0, 0.3346], ["Ga", "4i", 0.4132, 0, 0.7459], ["Ge", "4i", 0.0778, 0, 0.4091], ["Ge", "4i", 0.2516, 0, 0.916]], "relaxed_in": "r²SCAN", "starting_structure": "a calculated one from the Alexandria database"}, "ground_state": {"method": "r²SCAN", "program": "dft", "energy_above_hull_meV_per_atom": 27, "magnetic_order": "none"}, "notes_on_the_results": {"notes": ["The free electrons' plasma energy is 3.20 eV (3.5 at 23° from a, 3.4 along b and 2.6 at 21° from c). The plasmon is given for light polarised in the direction in which the crystal conducts best. That polarisation's ε₁ first rises through zero at 1.30 eV, but with an ε₂ of 3.4 that is too damped to count as a plasmon. With such a loss a zero counts only if its width is under a fifth of its energy, and this one's width is 0.35 eV. The lowest zero that is sharp, or has little loss, is the plasmon at 13.27 eV.", "Up to 8 eV, the mean ε₂ of the transitions between bands has a local peak of 17 at 3.0 eV. For light polarised in the direction in which the crystal conducts best, the ε₂ of the transitions between bands is already over 1 at 0.3 eV, the lowest energy that is looked at, so no onset is given. A clear window, in which it stays under 1 just above the plasmon, is looked for only where the plasmon lies under 5 eV.", "At 633 nm, by axis, ε is 7.5 + 3.9i at 34° from a, 13 + 12i along b and 14 + 15i at 32° from c. Depending on the polarisation, the reflectance runs from 25 to 44%, a contrast of 19 points.", "Between 0.5 and 5 eV, a small sphere of it in water absorbs with its most prominent peak at 1.19 eV, where its cross-section for each volume is 16 μm² per μm³ and ε is −3.0 + 3.5i for the polarisation that absorbs most. By 5 eV that cross-section has risen further, to 61. The sphere's plasmon needs ε₁ near −3.5 and a small ε₂.", "From 3.18 eV to 5.47 eV, ε₁ is negative for one polarisation and positive for another, and that is the widest of several such stretches. But to count as hyperbolic it has to be larger in size than ε₂ in both, and no such range is 0.05 eV wide. Within that stretch it comes nearest at 4.40 eV, where ε is −6.5 + 11i at 34° from c and 5.3 + 8.7i at 36° from a.", "The remaining notes are on the crystal's structure and ground state.", "The crystal's relaxation moved far from the starting structure."]}, "run_times": {"this_property": ["r²SCAN single point with independent-particle optics (9 atoms, 288 k-points, 144-point k-mesh for the optics, 135 bands, k·p interpolation between the k-points): 3.2 min on 4 vCPUs (Intel Xeon)."]}}